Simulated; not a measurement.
{"formula": "Cu5Sn2S7", "space_group": "Cc", "property": "Bader charges", "method": {"name": "r²SCAN, with Bader's analysis of the density", "program": "our DFT code", "known_error": "In our tests on over 100 crystals, our DFT code's and VASP's mean charges of an element differed by 0.01 e in the median, and by about 0.3 e at most, in perchlorates, where our DFT code's match a calculation with all the electrons."}, "notes": ["A Bader charge is not an oxidation state: in a salt it's usually smaller, and in an alloy it also counts how the atoms share the space.", "Our own script averages the atoms' charges, and gives any maximum of the density on a bond between two like atoms of a non-metal or metalloid to those atoms.", "Electrons between the atoms, as in an electride, count as an atom's unless the density has a maximum there.", "The values leave out spin–orbit coupling."], "values": {"mean_charges_e": {"Cu": 0.57, "Sn": 1.5, "S": -0.84}, "mean_basin_volumes_Å3": {"Cu": 13.6, "Sn": 18.6, "S": 24.0}}, "structure": {"cell": {"a": 16.946, "b": 6.56, "c": 9.842, "beta": 92.33}, "sites": [["Cu", "4a", 0, 0.1616, 0], ["Cu", "4a", 0.0732, 0.3243, 0.3551], ["Cu", "4a", 0.2153, 0.3343, 0.0663], ["Cu", "4a", 0.2872, 0.1664, 0.4236], ["Cu", "4a", 0.3571, 0.3329, 0.7808], ["Sn", "4a", 0.1483, 0.1573, 0.7034], ["Sn", "4a", 0.4241, 0.1663, 0.1317], ["S", "4a", 0.0354, 0.3404, 0.8082], ["S", "4a", 0.1046, 0.1868, 0.151], ["S", "4a", 0.1805, 0.343, 0.5], ["S", "4a", 0.2548, 0.166, 0.8771], ["S", "4a", 0.3147, 0.3433, 0.2304], ["S", "4a", 0.39, 0.1853, 0.5801], ["S", "4a", 0.4651, 0.3415, 0.9295]], "relaxed_in": "r²SCAN", "starting_structure": "a guess, made by putting other elements into another crystal's structure, and relaxing or resizing it with learned potentials"}, "ground_state": {"method": "r²SCAN", "program": "our DFT code", "energy_above_hull_meV_per_atom": 11, "magnetic_order": "none"}, "notes_on_the_results": {"notes": ["The remaining notes are on the crystal's structure and ground state.", "Another structure of this formula, a measured one (COD 7246218) in space group C2, lies 8 meV per atom below the crystal."]}, "run_times": {"this_property": ["Our DFT code, r²SCAN single point with Bader charges (28 atoms, 162 k-points): 97 s on 16 vCPUs (Intel Xeon)."]}}